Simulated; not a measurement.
{"formula": "CaMn2PN", "space_group": "Cmcm", "property": "band gap", "method": {"name": "HSE06, without phonons or spin–orbit coupling", "program": "dft", "known_error": "In our tests on 44 magnetic insulators of 3d metals, HSE06 missed the measured gap, mostly an edge of absorption, by 0.7 eV on average, and was usually too wide."}, "notes": ["HSE06's band edges were sought on its k-mesh, at points where the ground state's bands lie at or near their edges, and where its own levels pointed to a narrower gap. So a place that symmetry doesn't fix is usually taken from those bands, and is only rough.", "HSE06 can hold up moments and open a false gap in a compound that is really a metal, as many with one d electron or a mixed valence are.", "Coordinates of k are in the reciprocal axes of the conventional cell.", "The remaining notes are on the crystal's structure and ground state.", "r²SCAN can choose the wrong magnetic order, or give one to a crystal that really has none."], "caution": "The crystal's structure or ground state is in some doubt; see the notes after the results.", "values": {"band_gap_eV": 1.21, "gap_type": "indirect", "valence_top_at": "Γ", "conduction_bottom_at": "near k = (0.33, 0, 0)", "least_direct_gap_eV": 1.36, "least_direct_gap_at": "near k = (0, 0.28, 0)"}, "structure": {"cell": {"a": 3.675, "b": 11.211, "c": 7.044}, "sites": [["Ca", "4c", 0, 0.4636, 0.25], ["Mn", "8f", 0, 0.1632, 0.0525], ["P", "4c", 0, 0.7344, 0.25], ["N", "4a", 0, 0, 0]], "relaxed_in": "r²SCAN", "starting_structure": "a calculated one, made by putting other elements into a structure from the Materials Project or the Crystallography Open Database and relaxing it with the learned potential PET-OMat"}, "ground_state": {"method": "r²SCAN", "program": "dft", "energy_above_hull_meV_per_atom": 0, "band_gap_eV": 0.29, "magnetic_order": "antiferromagnetic"}, "notes_on_the_results": {"notes": ["The remaining notes are on the crystal's structure and ground state.", "Calculated moments can open a gap as narrow as this crystal's in one that is really a metal, as r²SCAN's do in TaSe₂, though a real gap may also be wider."]}, "run_times": {"this_property": ["HSE06 single point with band energies (10 atoms, 48 k-points, bands at 6 k-points, spin-polarised): 58 s on 16 vCPUs (AMD EPYC)."]}}